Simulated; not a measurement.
{"formula": "Bi3SiS6", "space_group": "Cmc2_1", "property": "plasma frequency and Fermi velocity", "method": {"name": "r²SCAN+rVV10", "program": "The DFT code and BoltzTraP2 26.3.1", "known_error": "In our tests on 28 metals, its plasma frequencies missed the measured ones by 13% in the median and were mostly too high, most of all in the magnets Fe and FeSn, at 1.7 and 2.6 times the measured."}, "notes": ["BoltzTraP2 interpolated the bands from 539 irreducible k-points. The sums over the Fermi surface are at 300 K, without spin–orbit coupling. The plasma frequency is Drude's, unscreened. All electrons are taken to have one mean free path λ, which isn't calculated. Correlations that make electrons heavier are left out."], "structure": {"cell": {"a": 10.845, "b": 13.661, "c": 6.671}, "sites": [["Bi", "4a", 0, 0.0974, 0], ["Bi", "8b", 0.1875, 0.3986, 0.0616], ["Si", "4a", 0, 0.3041, 0.6178], ["S", "4a", 0, 0.2829, 0.3063], ["S", "4a", 0, 0.4528, 0.7253], ["S", "8b", 0.1602, 0.2424, 0.7597], ["S", "8b", 0.1607, 0.0199, 0.2893]], "relaxed_in": "r²SCAN+rVV10", "starting_structure": "a calculated one from the Alexandria database"}, "values": {"plasma_frequency_eV": 1.64, "rms_fermi_velocity_1e5_m_per_s": 2.34, "resistivity_times_mean_free_path_1e-16_ohm_m2": 46.7, "lowest_plasma_frequency_eV": 1.48, "highest_plasma_frequency_eV": 1.73, "resistivity_times_mean_free_path_along_best_axis_1e-16_ohm_m2": 40.6, "resistivity_times_mean_free_path_along_worst_axis_1e-16_ohm_m2": 60.2}, "ground_state": {"method": "r²SCAN+rVV10", "program": "dft", "energy_above_hull_meV_per_atom": 99, "magnetic_order": "none"}, "notes_on_the_results": {"notes": ["The plasma frequency is 1.73 eV along b, 1.70 along c and 1.48 along a, with a root mean square of 1.64.", "The resistivity times λ is 40.6 × 10⁻¹⁶ Ω m² along c, 43.5 along b and 60.2 along a, with a harmonic mean of 46.7.", "The remaining notes are on the crystal's structure and ground state.", "Spin–orbit coupling takes the ground state's density of states at the Fermi level from 0.47 to 0.30 per eV per atom."]}, "run_times": {"this_property": ["r²SCAN+rVV10 single point with band energies, 7 runs (20 atoms, 90 k-points): from 22 s (bands at 39 k-points) to 1.9 min (bands at 320 k-points) on 16 vCPUs, summing to 8.0 min.", "BoltzTraP2, band interpolation and Boltzmann transport, 4 runs (20 atoms, 4 bands): from 2 s (200 irreducible k-points) to 5 s (539 irreducible k-points) on 4 vCPUs (Intel Xeon), summing to 13 s.", "Together these used 2.1 vCPU-hours."]}}